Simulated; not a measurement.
{"formula": "MgZnSe2", "space_group": "Pmc2_1", "property": "band gap", "method": {"name": "HSE06, without phonons or spin–orbit coupling, but for the values that name the coupling", "program": "dft", "known_error": "In our tests on 150 semiconductors to which it gave 1 to 4 eV, HSE06 missed the measured gap by 0.3 eV on average, and was up to about 1 eV too narrow in ionic ones."}, "notes": ["The change that spin–orbit coupling makes to the gap is from HSE06 made self-consistent with it.", "In our tests on 16 gaps under 4 eV, HSE06 with the coupling was 0.2 eV narrower than measured on average, and it can be 1 eV narrower in an ionic crystal."], "structure": {"cell": {"a": 4.081, "b": 7.11, "c": 6.685}, "sites": [["Mg", "2a", 0, 0.1706, 0], ["Zn", "2b", 0.5, 0.3363, 0.4994], ["Se", "2a", 0, 0.1738, 0.3841], ["Se", "2b", 0.5, 0.3436, 0.8662]], "relaxed_in": "r²SCAN+rVV10", "starting_structure": "a calculated one from the Alexandria database"}, "values": {"band_gap_eV": 3.0, "gap_type": "direct", "valence_top_at": "Γ", "conduction_bottom_at": "Γ", "least_direct_gap_eV": 3.0, "band_gap_with_spin_orbit_eV": 2.87, "least_direct_gap_with_spin_orbit_eV": 2.87}, "ground_state": {"method": "r²SCAN+rVV10", "program": "dft", "energy_above_hull_meV_per_atom": 27, "band_gap_eV": 2.49, "magnetic_order": "none"}, "run_times": {"this_property": ["HSE06 single point with band energies (8 atoms, 54 k-points, bands at 2 k-points): 19 s on 16 vCPUs (AMD EPYC).", "r²SCAN+SOC single point with band energies (8 atoms, 45 k-points, with a search for the band edges over many further k-points): 9 s on 16 vCPUs (AMD EPYC).", "HSE06+SOC single point (8 atoms, 54 k-points): 88 s on 16 vCPUs (AMD EPYC).", "r²SCAN single point, 2 runs (8 atoms): 7 s (54 k-points) and 10 s (192 k-points) on 4 vCPUs (AMD EPYC).", "r²SCAN single point with band energies, 2 runs (8 atoms, 54 k-points): 8 s (bands at 4 k-points) and 16 s (bands at 78 k-points) on 4 vCPUs (AMD EPYC).", "Together these used 34 vCPU-minutes."]}}